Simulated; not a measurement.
{"fragment": "CHCHCC", "formula": "C4H2", "face": "IrAl(110)", "about": "Part of a network of reactions for the thermal atomic layer deposition of IrAl on itself. The slab was cut from the crystal at rev-vdW-DF2's lattice (a = 3.006 Å), and is 6.5 Å thick, with its lowest 50% of atoms held and Al and Ir outermost. In rev-vdW-DF2 it had the lowest surface energy, by only 1 to 3%, of 8 endings of 5 low-index faces that aren't polar, each in its smallest cell, at chemical potentials midway between those of the film's equilibria with its two neighbouring solids. In rev-vdW-DF2's tests of this slab with Cl, CO and an adatom, a finer k-mesh than the energies' moved an energy of adsorption by up to 0.04 eV (2.2%), a wider cell (where the site was the same) by 0.02 eV (1.0%), and more held layers by 0.08 eV (4.1%), where the percentages are of those energies' mean size.", "method": "Plane-wave PAW DFT. rev-vdW-DF2 made the structures and vibrations, from starts that learned potentials proposed, and r²SCAN+rVV10, optB88-vdW and RPBE are single points on those structures. optB88-vdW is close kin to rev-vdW-DF2, so their agreement shows little, and RPBE has no dispersion, so it binds large fragments too weakly. A star marks what is adsorbed. Each fragment is alone in its cell on a clean face, where a film that grows is crowded and rough. Energies are electronic, with no zero-point energy unless they say so. The slab is Al32Ir32, with its lowest 32 atoms held, in a cell of 1.02 nm² by 22.5 Å, with a dipole correction. Its k-mesh is 2×2 shifted for structures and 3×3 for energies, which are extrapolated from a Gaussian smearing of 0.2 eV. Each energy had a search for lower electronic states. rev-vdW-DF2's also tested for a magnet, and the other methods have spin only where it found one. Free molecules and solids were relaxed in rev-vdW-DF2 too, in cells and meshes of their own, and each method has one cutoff for them and the slab. Atoms count as bonded within 1.22 times the sum of their covalent radii plus 0.1 Å, and hollows of different stacking aren't told apart. Wavenumbers are with the slab held still, so by the reduced mass the stretch of a bond to one of its atoms is too low, by up to about half where that atom is much the lighter.", "search": "The learned potential PET-MAD relaxed 112 starts, which were made by docking it at random sites. It then tried 64 changes to the lowest. Another learned potential relaxed 144 more starts. DFT relaxed 5 of the proposed structures.", "known_errors": ["Against 9 binding energies of H, O and small molecules on Ru, Rh and Ir, derived from measurements, the mean absolute error was 0.33 eV (29% of the mean size) in rev-vdW-DF2, 0.49 (43%) in r²SCAN+rVV10, 0.33 (29%) in optB88-vdW and 0.29 (25%) in RPBE. In rev-vdW-DF2, all of them were too strong. RPBE's error is mostly that of NH₃ and two alkanes, which it binds too weakly or not at all. In rev-vdW-DF2, 7 differences between them of over 0.2 eV (0.61 on average) were 25% off, and 100% had the right sign. So rev-vdW-DF2 missed our pass mark (0.2 eV and 25%, with differences under 50% off and 85% right in sign). Trends between faces are barely tested. No measured case had a halogen, a precursor or a large ligand, or was on Mo or a compound.", "A random 75 early fragments were searched again, about three times as hard and from another seed. In rev-vdW-DF2 that found a state over 0.1 eV lower (3% of a mean formation energy) in 6 of them, by at most 0.8 eV. The larger ones among them had had about 50 to 65 starts on PET-MAD, where later ones have 112."], "first_starts_that_became_something_else_on_PET-MAD": {"CHCCC* + H*": 6, "[C]1[C]2[CH][CH]12*": 1}, "formation_energy_eV": {"reaction": "4 CH4(g) → CHCHCC* + 7 H2(g)", "rev-vdW-DF2": 5.45, "r²SCAN+rVV10": 5.89, "optB88-vdW": 5.53, "RPBE": 6.67, "range": "1.22 eV, 21% of their mean size (0.44 eV without RPBE)", "signs": "agree"}, "in_rev-vdW-DF2": {"bonded": "C to 1 Al and 2 Ir; C to 1 Al and 1 Ir (×2)", "bonds_to_the_slab_Å": {"C1–Ir(s)": [1.95, 2.38], "C1–Al(s)": [2.18], "C2–Al(s)": [2.23], "C2–Ir(s)": [2.27], "C5–Ir(s)": [2.09], "C5–Al(s)": [2.41]}, "own_bonds_Å": {"C1–C2": 1.31, "C2–C3": 1.44, "C3–H4": 1.1, "C3–C5": 1.38, "C5–H6": 1.1}, "bader_charge_e": -1.2, "bader_charges_e": {"C1": -0.46, "C2": -0.48, "C3": -0.04, "H4": 0.06, "C5": -0.34, "H6": 0.04}, "work_function_eV": {"clean": 5.22, "with_it": 4.76}, "d_band_centre_of_the_bonded_atoms_when_clean_eV": -1.69, "largest_move_of_a_slab_atom_Å": 0.26, "wavenumbers_cm-1": "137 228 251 297 335 388 442 487 653 718 908 919 1141 1267 1413 1705 3018 3037", "poses_and_their_eV_above_it_on_the_structures_mesh": [["C to 1 Al and 2 Ir; C to 1 Al and 1 Ir (×2)", 0.0], ["C to 1 Al and 2 Ir; C to 1 Ir; C to 1 Al and 1 Ir", 0.06], ["C to 2 Al and 1 Ir; C to 1 Al; C to 1 Ir; C to 2 Ir", 0.31], ["C to 2 Al and 1 Ir; C to 1 Ir", 0.39], ["C to 2 Al and 1 Ir; C to 1 Al and 1 Ir; C to 1 Ir", 0.4]], "structure_Å": "C1 0.00 0.00 1.23; C2 -1.13 -0.59 1.53; C3 -2.36 -0.70 2.26; H4 -2.33 -1.16 3.26; C5 -3.56 -0.29 1.71; H6 -4.42 -0.47 2.36; Al(s) -1.46 0.80 -0.18; Ir(s) -0.40 -1.87 -0.19; Ir(s) 1.30 0.51 -0.14; Al(s) -3.09 -1.90 -0.03; Ir(s) -4.02 0.59 -0.13"}, "run_times": ["a search for a fragment's poses with the learned potential PET-MAD (70 atoms): 255 s on 16 vCPUs (AMD EPYC).", "relaxations with a learned potential, and not DFT (70 atoms): 13 s on one shared H100.", "rev-vdW-DF2 relaxation of a slab, 6 runs (64 to 70 atoms): 18 to 428 s each on 16 vCPUs (AMD EPYC, Intel Xeon).", "rev-vdW-DF2 single point on a slab, with a search for lower electronic states, 4 runs (64 to 70 atoms): 18 to 619 s each on 16 vCPUs (AMD EPYC, Intel Xeon).", "r²SCAN+rVV10 single point on a slab, with a search for lower electronic states, 2 runs (64 to 70 atoms): 67 to 126 s each on 16 vCPUs (AMD EPYC, Intel Xeon).", "optB88-vdW single point on a slab, with a search for lower electronic states, 2 runs (64 to 70 atoms): 24 to 89 s each on 16 vCPUs (AMD EPYC, Intel Xeon).", "RPBE single point on a slab, with a search for lower electronic states, 2 runs (64 to 70 atoms): 18 to 68 s each on 16 vCPUs (AMD EPYC, Intel Xeon).", "rev-vdW-DF2 force constants of an adsorbate by finite differences in the DFT code (70 atoms): 1,088 s on 16 vCPUs (Intel Xeon)."]}